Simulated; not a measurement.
{"formula": "Mg4Se3S", "space_group": "Pm-3m", "property": "Bader charges", "method": {"name": "r²SCAN, with Bader's analysis of the density", "program": "our DFT code", "known_error": "In our tests on over 100 crystals, our DFT code's and VASP's mean charges of an element differed by 0.01 e in the median, and by about 0.3 e at most, in perchlorates, where our DFT code's match a calculation with all the electrons."}, "notes": ["A Bader charge is not an oxidation state: in a salt it's usually smaller, and in an alloy it also counts how the atoms share the space.", "Our own script averages the atoms' charges, and gives any maximum of the density on a bond between two like atoms of a non-metal or metalloid to those atoms.", "The remaining notes are on the crystal's structure and ground state.", "The gap in r²SCAN is typically 20 to 30% too narrow, by our tests."], "caution": "The crystal's structure or ground state is in some doubt; see the notes after the results.", "structure": {"cell": {"a": 5.41}, "sites": [["Mg", "1a", 0, 0, 0], ["Mg", "3c", 0, 0.5, 0.5], ["Se", "3d", 0.5, 0, 0], ["S", "1b", 0.5, 0.5, 0.5]], "relaxed_in": "r²SCAN", "starting_structure": "a calculated one from the Alexandria database"}, "values": {"mean_charges_e": {"Mg": 1.7, "Se": -1.69, "S": -1.71}, "mean_basin_volumes_Å3": {"Mg": 6.0, "Se": 34.1, "S": 32.1}}, "ground_state": {"method": "r²SCAN", "program": "our DFT code", "energy_above_hull_meV_per_atom": 24, "magnetic_order": "none"}, "notes_on_the_results": {"notes": ["The remaining notes are on the crystal's structure and ground state.", "Another structure of this formula, one from Alexandria in space group Pmn2_1, lies 16 meV per atom below the crystal."]}, "run_times": {"this_property": ["Our DFT code, r²SCAN single point with Bader charges (8 atoms, 256 k-points): 6 s on 4 vCPUs (AMD EPYC)."]}}